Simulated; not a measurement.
{"formula": "RuAsTe", "space_group": "P2_1/c", "property": "point defect", "of": {"defect": "N on Te's site"}, "method": {"name": "r²SCAN supercell at one k-point, searched from several starting structures in PBEsol, corrected for its size, and set against HSE06's band edges", "program": "VASP 6.6.1, with our DFT code for the band edges and the permittivity, and pydefect 0.10.1 for the correction", "known_error": "Twenty-four acceptors' levels were 0.26 eV from measured ones on average, and mostly too deep; formation energies were 0.5 eV off for Schottky and Frenkel pairs, nearly all in halides, and a like calculation of neutral oxygen vacancies was 0.8 eV off."}, "notes": ["Charges from +3 to −1 were calculated, in a supercell of 48 atoms whose images lie 9.5 Å apart. There, at one mean-value k-point, away from Γ, VASP relaxed 16 defect structures with PBEsol, and then, with r²SCAN, the best at each charge that the defect held. A relaxation stops, often at its first step in the second functional, once it is predicted to gain under 4 meV more in the first or 8 meV in the second, and that gain is counted. One that runs out of steps may have up to 50 meV left. The size correction (after Kumagai and Oba) uses a static permittivity of 23 to 28 by axis.", "N₂ is taken as no richer than at 1000 K and 1 bar, and all else is at 0 K."], "caution": "Some of these results are doubtful; see the notes after them.", "values": {"host_band_gap_eV": 1.64, "stable_charges": [3, 2, 1, -1], "transition_levels": [{"charges": "+3/+2", "above_valence_band_eV": 0.59, "below_conduction_band_eV": 1.05}, {"charges": "+2/+1", "above_valence_band_eV": 0.66, "below_conduction_band_eV": 0.98}, {"charges": "+1/-1", "above_valence_band_eV": 0.93, "below_conduction_band_eV": 0.71}], "formation_energy_with_fermi_level_at_valence_band_top_eV": {"+3": 2.64, "+2": 3.23, "+1": 3.89, "0": 4.96, "-1": 5.75}, "formation_energy_with_fermi_level_in_mid_gap_eV": 4.71, "growth_for_these_energies": {"favours_the_defect": "most", "chemical_potentials_from_elements_at_0_K_eV": {"N": -1.03, "Te": -0.75}, "in_equilibrium_with": ["N₂ gas at 1000 K and 1 bar", "elemental Ru", "solid RuAs₂ from the Materials Project"]}, "unpaired_electrons": {"+3": 0, "+2": 1, "+1": 0, "-1": 0}}, "structure": {"cell": {"a": 6.396, "b": 6.327, "c": 6.439, "beta": 113.39}, "sites": [["Ru", "4e", 0.215, 0.009, 0.2056], ["As", "4e", 0.1462, 0.1436, 0.8309], ["Te", "4e", 0.344, 0.6247, 0.134]], "relaxed_in": "r²SCAN", "starting_structure": "a calculated one from the Materials Project"}, "ground_state": {"method": "r²SCAN", "program": "our DFT code", "energy_above_hull_meV_per_atom": 0, "magnetic_order": "none"}, "notes_on_the_results": {"notes": ["Aligned by the mean electrostatic potential, HSE06's valence-band top lies 0.35 eV below r²SCAN's, and its conduction-band bottom 0.22 eV above r²SCAN's, whose gap is 1.08 eV with the supercell's settings. These values leave out spin–orbit coupling, which narrows the ground state's gap by 0.04 eV. Unless it is said below, a deep level stays put while those edges move, so its depth changes by that edge's shift.", "The level (+1/−1) takes more than one electron at once (negative U), and there the charge 0 lies 0.14 eV higher.", "At a charge of −1, it has 1 As at 1.98 Å and 3 Ru at 2.60 to 2.77 Å, where Te had 3 Ru at 2.67 to 2.69 Å and 1 As at 2.71 Å, and lies 0.3 Å off the site. At a charge of +1, it has 2 Ru at 1.86 Å, where Te had 3 Ru at 2.67 to 2.69 Å and 1 As at 2.71 Å (of which 1 Ru is now 3.54 Å away and 1 As is now 3.50 Å away), and lies 1.0 Å off the site. At a charge of +2, with one unpaired electron and 38% of the atoms' spin on one N, one Te and one Ru, it has 2 Ru at 1.86 Å, where Te had 3 Ru at 2.67 to 2.69 Å and 1 As at 2.71 Å (of which 1 Ru is now 3.63 Å away and 1 As is now 3.56 Å away), and lies 1.1 Å off the site. At a charge of +3, it has 2 Ru at 1.81 to 1.89 Å, where Te had 3 Ru at 2.67 to 2.69 Å and 1 As at 2.71 Å (of which 1 Ru is now 3.79 Å away and 1 As is now 3.65 Å away), and lies 1.2 Å off the site.", "The following capture's numbers are only for information, and aren't settled, since its level may in truth be shallow. At a charge of 0 the defect can capture an electron from the conduction-band bottom, which frees 0.84 eV. The atoms then move, by 8.0 amu^½ Å in mass-weighted distance, and give 0.58 eV to phonons, so the emission peaks at 0.26 eV. By the forces that set off that motion, the phonons' mean energy is 13 meV, and so the Huang–Rhys factor is 45. That makes the band 0.20 eV wide at half its height in the cold, and 0.41 eV at 300 K. The two states' parabolas cross 0.03 eV up, which is the classical barrier to capture without light. Any error in HSE06's gap passes into these energies. This capture is at the level (0/−1), 0.80 eV above the valence-band top and 0.84 eV below the conduction-band bottom. That isn't among the levels above, since the state at a charge of 0 misses being stable by 0.14 eV where it comes nearest. In that state, with one unpaired electron and 62% of the atoms' spin on one As, two Ru and one N, it has 2 Ru at 1.89 Å, where Te had 3 Ru at 2.67 to 2.69 Å and 1 As at 2.71 Å (of which 1 Ru is now 3.50 Å away and 1 As is now 3.27 Å away), and lies 0.9 Å off the site.", "The charge +2 is stable by only 0.04 eV, which is within this method's error, so it may not be stable at all. Only the nearest neighbours are listed, so longer bonds may be left out.", "The remaining notes are on the crystal's structure and ground state.", "Without spin–orbit coupling, a narrow gap in r²SCAN of a compound of Sb, Te, Hg or Tl can be too wide as well as too narrow."]}, "run_times": {"this_property": ["Our DFT code, r²SCAN single point (12 atoms, 40 k-points): 11 s on 4 vCPUs (Intel Xeon 6975P-C).", "Our DFT code, HSE06 single point with band energies (12 atoms, 72 k-points, bands at 6 k-points): 6.1 min on 16 vCPUs (Intel Xeon).", "Our DFT code, r²SCAN single point with band energies (12 atoms, 80 k-points, bands at 4 k-points): 11 s on 4 vCPUs (Intel Xeon).", "Our DFT code, r²SCAN DFPT Γ-point phonons, permittivity and Born charges with their ground state (12 atoms, 96 k-points, further k-points of its own for the field's response): 6 s on one H100 GPU.", "pydefect, finite-size charge corrections, 19 runs: 2 to 3 s each on 4 vCPUs, summing to 46 s.", "Its runs, timed or not, include those on the perfect crystal, and any on an element, but not those behind its hull of competing phases."]}}